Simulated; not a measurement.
{"material": "Al₀.₃₇₅Ga₀.₆₂₅N/In₀.₀₆₂₅Ga₀.₉₃₇₅N on GaN(0001)", "family": "junctions of wurtzite nitrides and oxides", "design": {"substrate": "GaN", "face": "0001", "first": "Al0.375Ga0.625N", "second": "In0.0625Ga0.9375N"}, "junction": "Al₀.₃₇₅Ga₀.₆₂₅N/In₀.₀₆₂₅Ga₀.₉₃₇₅N on GaN(0001)", "substrate": "GaN", "face": "0001", "method": "VASP. Each layer is strained to the substrate's lattice and relaxed in r²SCAN+rVV10. Its band edges are HSE06's, plus the shift that spin–orbit coupling gives the valence edge in r²SCAN. A superlattice of the two, relaxed in r²SCAN, lines them up. An alloy's conduction edge is the centre of its lowest unfolded valley.", "check_against_measurements": {"summary": "Against ten measured wurtzite junctions, all with GaN or ZnO as one side, changes in the barrier for holes were worse than predicting none. That comes from ScAlN on GaN, which missed a second-hand value (Jin et al., 2020, as quoted by Lonergan et al., 2026) by 0.79 eV. Our DFT code gives the same barrier within 0.01, and the cause is unchecked. Scandium was left out of these rules after that was seen. The other nine missed by 0.07 on average, where their measured barriers average only 0.11 and none is over 0.25, so they miss the bar too. Of four barriers for electrons, two came out at about half the measured value, and one at over twice it. Larger barriers are unchecked, and the gaps weren't scored.", "properties": {"barrier for electrons": {"bar": "missed, with only four measured junctions against the six needed, which were 0.18 eV off on barriers that average 0.33", "least_change_taken_as_resolved": "0.35 eV"}, "barrier for holes": {"bar": "missed, with an error in a change of 0.25 eV, or 0.09 without one junction with scandium, where predicting no change has 0.17 and the bar is half of that", "least_change_taken_as_resolved": "0.35 eV"}}, "failed": {"barrier for holes, counting one junction with scandium, which was then left out of the family": "an error in a change of 0.25 eV, against a bar of 0.09 and 0.17 for predicting no change"}}, "limits": "The atoms are at rest and the interfaces abrupt. Each layer is taken as coherent and uniform, whether or not it could be grown so. This method's gaps are mostly too small, by up to about 0.3 eV in cubic III–V compounds, 0.5 in cubic II–VI ones and 0.9 in ZnO, so it can close a narrow gap that is really open. On this polar face the layers' polarisation gives them fields. The barriers are the steps at the interfaces, without those. An alloy's small cell can split its top valence bands without any strain, which lifts its valence edge. The small cell also mixes the valleys, so the conduction edge can lie 0.3 eV above the cell's lowest level, and is then uncertain by about 0.1. The line-up is the mean over two cuts of the alloy's cell, of which the first is shown.", "definition": "A barrier is the step in energy that a carrier meets in passing from the first layer into the second, as the mean of the superlattice's two interfaces. For electrons it is the second layer's conduction edge less the first's, and for holes the first layer's valence edge less the second's.", "barriers_eV": {"HSE06": {"electrons": -0.605, "holes": -0.312}, "HSE06 with spin–orbit coupling": {"electrons": -0.605, "holes": -0.314}}, "alignment_as_calculated": "of type I, with both carriers in the second layer, though its smaller barrier is near enough to zero for the method's error to change the type", "fields_along_0001_in_the_superlattices_layers_MV_per_cm": [2.6, -1.9], "first_layer": {"material": "Al0.375Ga0.625N", "cell": "one special quasirandom structure of 32 atoms", "unstrained_a_by_Vegards_law_A": 3.152, "mean_strain_in_plane_percent": 0.95, "strain_along_growth_axis_percent": -0.32, "mean_tensile_stress_in_plane_GPa": 4.6, "mean_bond_lengths_A": {"Al–N": 1.905, "Ga–N": 1.954}, "band_gap_eV": {"HSE06": 3.881, "HSE06 with spin–orbit coupling": 3.881}, "HSE06_valleys_above_conduction_edge_eV": {"Γ": [0.0], "U": [1.75, 1.75, 1.75], "K": [2.44], "M": [2.48, 2.48, 2.48]}, "r2SCAN_splitting_of_top_two_valence_bands_by_strain_and_the_cells_low_symmetry_eV": 0.099, "structure_before_relaxing": {"cell_A": [[6.364, 0.0, 0.0], [-3.182, 5.511, 0.0], [0.0, 0.0, 10.146]], "symbols": ["Al", "N", "Ga", "N", "Ga", "N", "Al", "N", "Ga", "N", "Al", "N", "Ga", "N", "Ga", "N", "Ga", "N", "Ga", "N", "Ga", "N", "Al", "N", "Ga", "N", "Ga", "N", "Al", "N", "Al", "N"], "positions_A": [[0.0, 1.837, 1.268], [0.0, 1.837, 3.171], [1.591, 0.919, 3.805], [1.591, 0.919, 0.634], [0.0, 1.837, 6.341], [0.0, 1.837, 8.244], [1.591, 0.919, 8.878], [1.591, 0.919, 5.707], [-1.591, 4.593, 1.268], [-1.591, 4.593, 3.171], [0.0, 3.674, 3.805], [0.0, 3.674, 0.634], [-1.591, 4.593, 6.341], [-1.591, 4.593, 8.244], [0.0, 3.674, 8.878], [0.0, 3.674, 5.707], [3.182, 1.837, 1.268], [3.182, 1.837, 3.171], [4.773, 0.919, 3.805], [4.773, 0.919, 0.634], [3.182, 1.837, 6.341], [3.182, 1.837, 8.244], [4.773, 0.919, 8.878], [4.773, 0.919, 5.707], [1.591, 4.593, 1.268], [1.591, 4.593, 3.171], [3.182, 3.674, 3.805], [3.182, 3.674, 0.634], [1.591, 4.593, 6.341], [1.591, 4.593, 8.244], [3.182, 3.674, 8.878], [3.182, 3.674, 5.707]]}, "structure_after_relaxing": {"cell_A": [[6.364, 0.0, 0.0], [-3.182, 5.511, 0.0], [0.0, 0.0, 10.171]], "symbols": ["Al", "N", "Ga", "N", "Ga", "N", "Al", "N", "Ga", "N", "Al", "N", "Ga", "N", "Ga", "N", "Ga", "N", "Ga", "N", "Ga", "N", "Al", "N", "Ga", "N", "Ga", "N", "Al", "N", "Al", "N"], "positions_A": [[-0.002, 1.834, 1.246], [-0.004, 1.877, 3.152], [1.586, 0.923, 3.79], [1.552, 0.937, 0.621], [-0.001, 1.841, 6.356], [0.001, 1.798, 8.308], [1.588, 0.919, 8.894], [1.592, 0.921, 5.737], [-1.595, 4.593, 1.25], [-1.559, 4.571, 3.209], [0.002, 3.669, 3.798], [0.002, 3.635, 0.662], [-1.585, 4.591, 6.354], [-1.621, 4.614, 8.312], [0.005, 3.674, 8.888], [0.036, 3.692, 5.708], [3.184, 1.838, 1.224], [3.185, 1.839, 3.176], [4.777, 0.92, 3.801], [4.812, 0.934, 0.611], [3.184, 1.835, 6.376], [3.182, 1.834, 8.344], [4.777, 0.913, 8.883], [4.772, 0.88, 5.758], [1.593, 4.595, 1.251], [1.557, 4.574, 3.203], [3.179, 3.675, 3.812], [3.179, 3.68, 0.59], [1.587, 4.592, 6.354], [1.622, 4.614, 8.257], [3.177, 3.679, 8.87], [3.148, 3.691, 5.768]]}}, "second_layer": {"material": "In0.0625Ga0.9375N", "cell": "one special quasirandom structure of 32 atoms", "unstrained_a_by_Vegards_law_A": 3.204, "mean_strain_in_plane_percent": -0.69, "strain_along_growth_axis_percent": 0.42, "mean_tensile_stress_in_plane_GPa": -3.1, "mean_bond_lengths_A": {"Ga–N": 1.945, "In–N": 2.089}, "band_gap_eV": {"HSE06": 2.964, "HSE06 with spin–orbit coupling": 2.962}, "HSE06_valleys_above_conduction_edge_eV": {"Γ": [0.0], "U": [2.26, 2.26, 2.26], "K": [3.16], "M": [3.35, 3.35, 3.35]}, "r2SCAN_splitting_of_top_two_valence_bands_by_strain_and_the_cells_low_symmetry_eV": 0.008, "structure_before_relaxing": {"cell_A": [[6.364, 0.0, 0.0], [-3.182, 5.511, 0.0], [0.0, 0.0, 10.471]], "symbols": ["In", "N", "Ga", "N", "Ga", "N", "Ga", "N", "Ga", "N", "Ga", "N", "Ga", "N", "Ga", "N", "Ga", "N", "Ga", "N", "Ga", "N", "Ga", "N", "Ga", "N", "Ga", "N", "Ga", "N", "Ga", "N"], "positions_A": [[0.0, 1.837, 1.309], [0.0, 1.837, 3.272], [1.591, 0.919, 3.927], [1.591, 0.919, 0.654], [0.0, 1.837, 6.544], [0.0, 1.837, 8.508], [1.591, 0.919, 9.162], [1.591, 0.919, 5.89], [-1.591, 4.593, 1.309], [-1.591, 4.593, 3.272], [0.0, 3.674, 3.927], [0.0, 3.674, 0.654], [-1.591, 4.593, 6.544], [-1.591, 4.593, 8.508], [0.0, 3.674, 9.162], [0.0, 3.674, 5.89], [3.182, 1.837, 1.309], [3.182, 1.837, 3.272], [4.773, 0.919, 3.927], [4.773, 0.919, 0.654], [3.182, 1.837, 6.544], [3.182, 1.837, 8.508], [4.773, 0.919, 9.162], [4.773, 0.919, 5.89], [1.591, 4.593, 1.309], [1.591, 4.593, 3.272], [3.182, 3.674, 3.927], [3.182, 3.674, 0.654], [1.591, 4.593, 6.544], [1.591, 4.593, 8.508], [3.182, 3.674, 9.162], [3.182, 3.674, 5.89]]}, "structure_after_relaxing": {"cell_A": [[6.364, 0.0, 0.0], [-3.182, 5.511, 0.0], [0.0, 0.0, 10.472]], "symbols": ["In", "N", "Ga", "N", "Ga", "N", "Ga", "N", "Ga", "N", "Ga", "N", "Ga", "N", "Ga", "N", "Ga", "N", "Ga", "N", "Ga", "N", "Ga", "N", "Ga", "N", "Ga", "N", "Ga", "N", "Ga", "N"], "positions_A": [[0.0, 1.837, 1.336], [-0.0, 1.837, 3.447], [1.608, 0.909, 3.969], [1.684, 0.865, 0.591], [0.0, 1.837, 6.544], [0.0, 1.837, 8.511], [1.604, 0.911, 9.129], [1.599, 0.914, 5.917], [-1.582, 4.598, 1.297], [-1.587, 4.595, 3.269], [-0.0, 3.694, 3.969], [0.0, 3.781, 0.591], [-1.599, 4.588, 6.548], [-1.602, 4.587, 8.492], [-0.0, 3.69, 9.129], [0.0, 3.684, 5.917], [3.182, 1.827, 1.297], [3.182, 1.832, 3.269], [4.756, 0.909, 3.969], [4.68, 0.865, 0.591], [3.182, 1.846, 6.548], [3.182, 1.85, 8.492], [4.76, 0.911, 9.129], [4.765, 0.914, 5.917], [1.582, 4.598, 1.297], [1.587, 4.595, 3.269], [3.182, 3.674, 3.913], [3.182, 3.674, 0.661], [1.599, 4.588, 6.548], [1.602, 4.587, 8.492], [3.182, 3.674, 9.166], [3.182, 3.674, 5.872]]}}, "superlattice_before_relaxing": {"cell_A": [[6.364, 0.0, 0.0], [-3.182, 5.511, 0.0], [0.0, 0.0, 30.965]], "symbols": ["Al", "N", "Ga", "N", "Ga", "N", "Al", "N", "Ga", "N", "Al", "N", "Ga", "N", "Ga", "N", "Ga", "N", "Ga", "N", "Ga", "N", "Al", "N", "Ga", "N", "Ga", "N", "Al", "N", "Al", "N", "Al", "N", "Ga", "N", "Ga", "N", "Al", "N", "Ga", "N", "Ga", "N", "Ga", "N", "Ga", "N", "In", "N", "Ga", "N", "Ga", "N", "Ga", "N", "Ga", "N", "Ga", "N", "Ga", "N", "Ga", "N", "Ga", "N", "Ga", "N", "Ga", "N", "Ga", "N", "Ga", "N", "Ga", "N", "Ga", "N", "Ga", "N", "In", "N", "Ga", "N", "Ga", "N", "Ga", "N", "Ga", "N", "Ga", "N", "Ga", "N", "Ga", "N"], "positions_A": [[-0.002, 1.834, 1.246], [-0.004, 1.877, 3.152], [1.586, 0.923, 3.79], [1.552, 0.937, 0.621], [-0.001, 1.841, 6.356], [0.001, 1.798, 8.308], [1.588, 0.919, 8.894], [1.592, 0.921, 5.737], [-1.595, 4.593, 1.25], [-1.559, 4.571, 3.209], [0.002, 3.669, 3.798], [0.002, 3.635, 0.662], [-1.585, 4.591, 6.354], [-1.621, 4.614, 8.312], [0.005, 3.674, 8.888], [0.036, 3.692, 5.708], [3.184, 1.838, 1.224], [3.185, 1.839, 3.176], [4.777, 0.92, 3.801], [4.812, 0.934, 0.611], [3.184, 1.835, 6.376], [3.182, 1.834, 8.344], [4.777, 0.913, 8.883], [4.772, 0.88, 5.758], [1.593, 4.595, 1.251], [1.557, 4.574, 3.203], [3.179, 3.675, 3.812], [3.179, 3.68, 0.59], [1.587, 4.592, 6.354], [1.622, 4.614, 8.257], [3.177, 3.679, 8.87], [3.148, 3.691, 5.768], [-0.002, 1.834, 11.417], [-0.004, 1.877, 13.323], [1.586, 0.923, 13.961], [1.552, 0.937, 10.792], [-1.595, 4.593, 11.421], [-1.559, 4.571, 13.38], [0.002, 3.669, 13.969], [0.002, 3.635, 10.833], [3.184, 1.838, 11.395], [3.185, 1.839, 13.347], [4.777, 0.92, 13.972], [4.812, 0.934, 10.782], [1.593, 4.595, 11.422], [1.557, 4.574, 13.374], [3.179, 3.675, 13.983], [3.179, 3.68, 10.761], [0.0, 1.837, 16.592], [0.0, 1.837, 18.703], [1.608, 0.909, 19.226], [1.684, 0.865, 15.847], [0.0, 1.837, 21.8], [0.0, 1.837, 23.767], [1.604, 0.911, 24.385], [1.599, 0.914, 21.173], [-1.582, 4.598, 16.554], [-1.587, 4.595, 18.525], [-0.0, 3.694, 19.226], [0.0, 3.781, 15.847], [-1.599, 4.588, 21.804], [-1.602, 4.587, 23.749], [-0.0, 3.69, 24.385], [0.0, 3.684, 21.173], [3.182, 1.827, 16.554], [3.182, 1.832, 18.525], [4.756, 0.909, 19.226], [4.68, 0.865, 15.847], [3.182, 1.846, 21.804], [3.182, 1.85, 23.749], [4.76, 0.911, 24.385], [4.765, 0.914, 21.173], [1.582, 4.598, 16.554], [1.587, 4.595, 18.525], [3.182, 3.674, 19.17], [3.182, 3.674, 15.918], [1.599, 4.588, 21.804], [1.602, 4.587, 23.749], [3.182, 3.674, 24.422], [3.182, 3.674, 21.128], [0.0, 1.837, 27.064], [0.0, 1.837, 29.175], [1.608, 0.909, 29.698], [1.684, 0.865, 26.319], [-1.582, 4.598, 27.026], [-1.587, 4.595, 28.997], [-0.0, 3.694, 29.698], [0.0, 3.781, 26.319], [3.182, 1.827, 27.026], [3.182, 1.832, 28.997], [4.756, 0.909, 29.698], [4.68, 0.865, 26.319], [1.582, 4.598, 27.026], [1.587, 4.595, 28.997], [3.182, 3.674, 29.642], [3.182, 3.674, 26.39]]}, "superlattice_after_relaxing": {"cell_A": [[6.364, 0.0, 0.0], [-3.182, 5.511, 0.0], [0.0, 0.0, 30.965]], "symbols": ["Al", "N", "Ga", "N", "Ga", "N", "Al", "N", "Ga", "N", "Al", "N", "Ga", "N", "Ga", "N", "Ga", "N", "Ga", "N", "Ga", "N", "Al", "N", "Ga", "N", "Ga", "N", "Al", "N", "Al", "N", "Al", "N", "Ga", "N", "Ga", "N", "Al", "N", "Ga", "N", "Ga", "N", "Ga", "N", "Ga", "N", "In", "N", "Ga", "N", "Ga", "N", "Ga", "N", "Ga", "N", "Ga", "N", "Ga", "N", "Ga", "N", "Ga", "N", "Ga", "N", "Ga", "N", "Ga", "N", "Ga", "N", "Ga", "N", "Ga", "N", "Ga", "N", "In", "N", "Ga", "N", "Ga", "N", "Ga", "N", "Ga", "N", "Ga", "N", "Ga", "N", "Ga", "N"], "positions_A": [[-0.001, 1.843, 1.246], [-0.002, 1.883, 3.15], [1.583, 0.926, 3.799], [1.563, 0.932, 0.663], [-0.001, 1.842, 6.362], [0.001, 1.799, 8.304], [1.587, 0.921, 8.892], [1.591, 0.923, 5.739], [-1.59, 4.589, 1.271], [-1.558, 4.57, 3.221], [0.003, 3.669, 3.81], [-0.001, 3.645, 0.651], [-1.583, 4.592, 6.36], [-1.62, 4.616, 8.309], [0.007, 3.675, 8.889], [0.037, 3.693, 5.71], [3.183, 1.842, 1.257], [3.184, 1.844, 3.195], [4.781, 0.922, 3.808], [4.801, 0.933, 0.659], [3.184, 1.835, 6.38], [3.182, 1.834, 8.338], [4.778, 0.915, 8.881], [4.774, 0.881, 5.758], [1.589, 4.59, 1.266], [1.557, 4.573, 3.211], [3.179, 3.678, 3.828], [3.183, 3.679, 0.61], [1.586, 4.594, 6.357], [1.621, 4.616, 8.252], [3.176, 3.68, 8.863], [3.148, 3.693, 5.775], [-0.001, 1.833, 11.418], [-0.001, 1.875, 13.324], [1.599, 0.913, 13.949], [1.551, 0.94, 10.78], [-1.6, 4.593, 11.405], [-1.567, 4.569, 13.35], [-0.001, 3.683, 13.938], [0.002, 3.634, 10.827], [3.182, 1.842, 11.384], [3.182, 1.846, 13.324], [4.763, 0.913, 13.952], [4.813, 0.936, 10.774], [1.598, 4.595, 11.412], [1.566, 4.57, 13.354], [3.182, 3.675, 13.986], [3.178, 3.68, 10.741], [-0.0, 1.847, 16.607], [-0.0, 1.836, 18.717], [1.607, 0.904, 19.232], [1.682, 0.865, 15.881], [-0.0, 1.835, 21.802], [-0.0, 1.836, 23.77], [1.606, 0.91, 24.378], [1.598, 0.912, 21.181], [-1.574, 4.591, 16.562], [-1.584, 4.59, 18.536], [-0.0, 3.691, 19.237], [-0.001, 3.777, 15.817], [-1.6, 4.587, 21.806], [-1.602, 4.586, 23.75], [-0.0, 3.69, 24.378], [-0.0, 3.682, 21.184], [3.181, 1.825, 16.579], [3.181, 1.829, 18.546], [4.756, 0.904, 19.232], [4.681, 0.866, 15.883], [3.182, 1.845, 21.803], [3.182, 1.849, 23.748], [4.758, 0.91, 24.378], [4.765, 0.912, 21.18], [1.573, 4.591, 16.562], [1.583, 4.59, 18.536], [3.182, 3.673, 19.175], [3.182, 3.672, 15.951], [1.599, 4.587, 21.806], [1.602, 4.586, 23.75], [3.182, 3.673, 24.415], [3.182, 3.674, 21.135], [0.0, 1.837, 27.039], [0.001, 1.837, 29.148], [1.604, 0.91, 29.675], [1.686, 0.865, 26.312], [-1.582, 4.599, 27.012], [-1.586, 4.597, 28.983], [-0.0, 3.692, 29.669], [-0.0, 3.784, 26.312], [3.182, 1.826, 27.015], [3.182, 1.832, 28.987], [4.76, 0.91, 29.673], [4.678, 0.864, 26.312], [1.582, 4.599, 27.012], [1.586, 4.596, 28.983], [3.182, 3.676, 29.617], [3.182, 3.674, 26.384]]}, "run_times": ["r²SCAN+rVV10 relaxation of a strained layer in VASP, 2 runs (32 atoms): 1,183 to 2,400 s each on 16 vCPUs (AMD EPYC, Intel Xeon).", "r²SCAN and HSE06 levels of a strained layer in VASP, 2 runs (32 atoms): 1,514 to 2,507 s each on 16 vCPUs (Intel Xeon).", "r²SCAN levels of a strained layer, without and with spin–orbit coupling, in VASP, 2 runs (32 atoms): 858 to 1,528 s each on 16 vCPUs (AMD EPYC, Intel Xeon).", "r²SCAN relaxation of the superlattice in VASP, 2 runs (96 atoms): 1,262 to 1,675 s each on 60 vCPUs (AMD EPYC, Intel Xeon)."]}